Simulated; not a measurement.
{"formula": "Ba4As2O", "space_group": "I4/mmm", "property": "large polarons", "method": {"name": "r²SCAN+rVV10, by Fröhlich's model and Feynman's solution of it, from the band masses, the Born charges and the vibrations at Γ, with the response to a field in r²SCAN", "program": "dft", "known_error": "In our tests on six simple semiconductors and halides, the electrons' coupling lay within 20% of the value that follows from measurements in five (listed by Devreese, arXiv:cond-mat/0004497) and was half of it in CuCl (whose measured phonon we took from memory), and holes, edges of d or f bands and compounds of Pb, Bi or Po weren't tested."}, "caution": "Some of these results are doubtful; see the notes after them.", "structure": {"cell": {"a": 5.134, "c": 17.242}, "sites": [["Ba", "4c", 0, 0.5, 0], ["Ba", "4e", 0, 0, 0.175], ["As", "4e", 0, 0, 0.364], ["O", "2a", 0, 0, 0]], "relaxed_in": "r²SCAN+rVV10", "starting_structure": "a calculated one from the Materials Project"}, "values": {"electron_frohlich_coupling": null, "electron_polaron_binding_meV": null, "electron_polaron_mass_m_e": null, "hole_frohlich_coupling": null, "hole_polaron_binding_meV": null, "hole_polaron_mass_m_e": null, "mean_longitudinal_polar_phonon_meV": null}, "ground_state": {"method": "r²SCAN+rVV10", "program": "dft", "energy_above_hull_meV_per_atom": 0, "magnetic_order": "none"}, "notes_on_the_results": {"notes": ["A vibration at Γ is imaginary, at 94i cm⁻¹, so the crystal would distort. That vibration's kinetic energy is 80% O and 18% Ba. The model can't be solved with that vibration. ε∞, which doesn't depend on the vibrations, is 7.67.", "The remaining notes are on the crystal's structure and ground state.", "At its size, the gap in r²SCAN+rVV10 is typically 20 to 40% too narrow, by our tests, and can be under half the real one."]}, "run_times": {"this_property": ["r²SCAN+rVV10 finite-difference Γ-point phonons with their ground state (7 atoms, 100 k-points): 2.3 min on 16 vCPUs (AMD EPYC).", "r²SCAN DFPT permittivity and Born charges with their ground state (7 atoms, 100 k-points, 240-point k-mesh for the field's response in a reduced basis): 76 s on 16 vCPUs (AMD EPYC).", "r²SCAN+rVV10 single point with band energies (7 atoms, 100 k-points, bands at 49 k-points): 19 s on 4 vCPUs (AMD EPYC).", "Together these used 58 vCPU-minutes."]}}